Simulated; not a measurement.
{"formula": "RbTlIrCl6", "space_group": "P312", "property": "effective masses", "method": {"name": "r²SCAN+rVV10 without spin–orbit coupling or phonons, as the bare bands' conductivity masses, averaged over each edge's carriers at 300 K", "program": "The DFT code and BoltzTraP2 26.3.1"}, "notes": ["A carrier's mass is the harmonic mean over directions.", "The distance to the next band is the least at one k-point, among the states within 0.1 eV of the edge.", "The moments are held in their order, which a real crystal may have lost at 300 K. Another order, even of nearly the same energy, can halve or double a heavy mass.", "Values are capped at 50 mₑ. A heavier mass is only rough, and the interpolation's noise can make it far too light.", "The remaining notes are on the crystal's structure and ground state.", "With spin–orbit coupling a gap in r²SCAN+rVV10 is usually too narrow, so it needn't be nearer the real one than the gap without.", "r²SCAN+rVV10 can choose the wrong magnetic order, or give one to a crystal that really has none."], "caution": "Some of these results are doubtful; see the notes after them.", "values": {"electron_mass_mₑ": "over 50", "electron_masses_by_direction_mₑ": {"in the ab plane": "over 50", "along c": 33}, "electron_density_of_states_mass_mₑ": 14, "effective_density_of_conduction_states_at_300_K_per_cm3": 1.2e+21, "distance_to_the_next_conduction_band_of_its_spin_eV": 1.78, "hole_mass_mₑ": 44, "hole_masses_by_direction_mₑ": {"in the ab plane": 38, "along c": "over 50"}, "hole_density_of_states_mass_mₑ": 19, "effective_density_of_valence_states_at_300_K_per_cm3": 2.1e+21, "distance_to_the_next_valence_band_of_its_spin_eV": 0.44}, "structure": {"cell": {"a": 7.059, "c": 6.468}, "sites": [["Rb", "1a", 0, 0, 0], ["Tl", "1d", "1/3", "2/3", 0.5], ["Ir", "1f", "2/3", "1/3", 0.5], ["Cl", "6l", 0.3984, 0.0634, 0.71]], "relaxed_in": "r²SCAN+rVV10", "starting_structure": "a calculated one from the Alexandria database"}, "ground_state": {"method": "r²SCAN+rVV10", "program": "dft", "energy_above_hull_meV_per_atom": 107, "magnetic_order": "antiferromagnetic"}, "notes_on_the_results": {"notes": ["Spin–orbit coupling, which is left out, takes much of r²SCAN+rVV10's gap, so the real masses may be far from these, and even several times lighter.", "Electrons: 110 mₑ in the ab plane and 32.9 along c, with a harmonic mean of 63. Their density-of-states mass, with all bands and valleys, is 13.5 mₑ. At the edge's own wavevector, the next band of its spin lies 2.01 eV higher. Among the states within 0.1 eV of the edge, that vertical distance falls to about 1.78 eV.", "Holes: 37.5 mₑ in the ab plane and 65 along c, with a harmonic mean of 43.6. Their density-of-states mass, with all bands and valleys, is 19.1 mₑ. At the edge's own wavevector, the next band of its spin lies 0.48 eV lower. Among the states within 0.1 eV of the edge, that vertical distance falls to about 0.44 eV.", "The gap of these bands, 0.28 eV, is well under HSE06's, 0.72, so their edges may be other states than the real ones, or have other shapes.", "The magnetic cell is twice as large as the crystal's primitive cell. That folds the bands, so the next band can be the same one, brought from another wavevector.", "The remaining notes are on the crystal's structure and ground state.", "In r²SCAN+rVV10, a gap as narrow as this crystal's is often half the real one, or less."], "on_the_method": {"known_error": "We have no test on magnets or on bands as narrow as its electrons' and holes', whose masses depend strongly on the functional, and whose real carriers often hop as small polarons."}}, "run_times": {"this_property": ["r²SCAN+rVV10 single point with band energies, 5 runs (18 atoms, 196 k-points, spin-polarised): from 37 s (bands at 1 k-point) to 3.4 min (bands at 320 k-points) on 16 vCPUs (Intel Xeon), summing to 8.8 min.", "BoltzTraP2, band interpolation and Boltzmann transport (18 atoms, 8 bands, 39 irreducible k-points): 4 s on 4 vCPUs (AMD EPYC).", "Together these used 2.4 vCPU-hours."]}}